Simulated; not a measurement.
{"formula": "Rb2Mo3O10", "space_group": "C2/c", "property": "spin–orbit splittings at the band edges", "method": {"name": "r²SCAN with spin–orbit coupling", "program": "dft", "known_error": "In our tests on 11 semiconductors with no atom heavier than tellurium, r²SCAN's split-off energies were typically 5% under the measured ones (in Carrier and Wei, arXiv:cond-mat/0403409), while its gaps are usually too narrow, and its spin splittings have had only one test against measurement (Sakano et al., arXiv:1205.3005)."}, "notes": ["The bands, and so the gap, were made self-consistent with spin–orbit coupling, with no atom moved.", "The crystal has an inversion, which with time reversal keeps every level twofold, so no band's spins are split.", "Coordinates of k are in the reciprocal axes of the conventional cell.", "The remaining notes are on the crystal's structure and ground state.", "In a wide-gap oxide of Ti, V, Nb, Ta, Mo or W, the gap in r²SCAN is typically 0 to 15% below the measured edge of absorption, by our tests."], "values": {"r²SCAN_gap_without_the_coupling_eV": 3.8, "r²SCAN_gap_with_the_coupling_eV": 3.79, "valence_top_at": "zone-boundary point k = (1, 0, 0)", "conduction_bottom_at": "near k = (0.63, 0.04, −0.38)", "valence_spin_splitting_meV": 0, "valence_spin_splitting_coefficient_α_eV_Å": 0, "conduction_spin_splitting_meV": 0, "conduction_spin_splitting_coefficient_α_eV_Å": 0}, "structure": {"cell": {"a": 14.16, "b": 8.179, "c": 9.232, "beta": 97.91}, "sites": [["Rb", "8f", 0.1815, 0.0851, 0.1592], ["Mo", "4e", 0, 0.7874, 0.25], ["Mo", "8f", 0.1079, 0.4283, 0.5227], ["O", "8f", 0.0248, 0.4205, 0.9068], ["O", "8f", 0.0517, 0.0823, 0.883], ["O", "8f", 0.1193, 0.2754, 0.6814], ["O", "8f", 0.142, 0.3103, 0.3859], ["O", "8f", 0.2002, 0.4395, 0.0817]], "relaxed_in": "r²SCAN", "starting_structure": "a calculated one from the Materials Project"}, "ground_state": {"method": "r²SCAN", "program": "dft", "energy_above_hull_meV_per_atom": 0, "magnetic_order": "none"}, "notes_on_the_results": {"notes": ["Without the coupling, neither edge is a threefold level that lies clear of the other bands, so no split-off energy is given."]}, "run_times": {"this_property": ["r²SCAN+SOC single point with band energies (30 atoms, 18 k-points, with a search for the band edges over many further k-points): 28 s on 16 vCPUs (AMD EPYC)."]}}